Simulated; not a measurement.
{"formula": "Ba(NO2)2·H2O", "space_group": "P6_5", "property": "electric field gradients and quadrupole couplings", "method": {"name": "r²SCAN", "program": "dft", "known_error": "In our tests on 74 crystals, 83 quadrupole couplings of various elements lay typically 10% from the measured ones, and within 25% four times in five, though small ones can be far off."}, "notes": ["The gradients are for atoms at rest. Vzz is the tensor's principal value of largest size. A coupling is the size of eQVzz/h, for the isotope's tabulated quadrupole moment Q (Stone, IAEA, INDC(NDS)-0833, 2021). A site's number counts its element's sites in the structure's order.", "Our tests had no ²H, and no ¹⁴N in a molecule. Where water or a CH₃, NH₃ or NH₄ group turns, a measured coupling is an average, and can be far smaller.", "The remaining notes are on the crystal's structure and ground state.", "The gap in r²SCAN is typically 20 to 30% too narrow, by our tests."], "caution": "Some of these results are doubtful; see the notes after them.", "structure": {"cell": {"a": 7.069, "c": 17.697}, "sites": [["Ba", "6a", 0.147, 0.5682, 0], ["N", "6a", 0.0319, 0.2431, 0.3538], ["N", "6a", 0.1141, 0.5644, 0.1744], ["H", "6a", 0.0275, 0.1705, 0.1194], ["H", "6a", 0.0438, 0.1418, 0.8955], ["O", "6a", 0.0087, 0.6122, 0.2196], ["O", "6a", 0.075, 0.8467, 0.4182], ["O", "6a", 0.1028, 0.4357, 0.3749], ["O", "6a", 0.103, 0.2396, 0.5542], ["O", "6a", 0.2935, 0.5929, 0.1993]], "relaxed_in": "r²SCAN", "starting_structure": "a measured one from the Crystallography Open Database"}, "values": {"sites": {"Ba": {"Vzz_1e21_V_per_m2": -4.08, "asymmetry": 0.98, "isotope": "137Ba", "quadrupole_coupling_size_MHz": 23.3, "highest_NQR_line_MHz": 13.4}, "N1": {"Vzz_1e21_V_per_m2": -11.6, "asymmetry": 0.3, "Vzz_axis": "at 58° to its shortest bond (to O)", "isotope": "14N", "quadrupole_coupling_size_MHz": 5.73, "highest_NQR_line_MHz": 4.73}, "N2": {"Vzz_1e21_V_per_m2": -11.7, "asymmetry": 0.3, "Vzz_axis": "at 56° to its shortest bond (to O)", "isotope": "14N", "quadrupole_coupling_size_MHz": 5.79, "highest_NQR_line_MHz": 4.78}, "H1": {"Vzz_1e21_V_per_m2": 3.29, "asymmetry": 0.13, "isotope": "2H", "quadrupole_coupling_size_MHz": 0.227, "highest_NQR_line_MHz": 0.178}, "H2": {"Vzz_1e21_V_per_m2": 3.97, "asymmetry": 0.1, "isotope": "2H", "quadrupole_coupling_size_MHz": 0.274, "highest_NQR_line_MHz": 0.212}, "O1": {"Vzz_1e21_V_per_m2": -19.6, "asymmetry": 0.51, "isotope": "17O", "quadrupole_coupling_size_MHz": 12.2, "highest_NQR_line_MHz": 3.48}, "O2": {"Vzz_1e21_V_per_m2": -13.4, "asymmetry": 0.84, "isotope": "17O", "quadrupole_coupling_size_MHz": 8.29, "highest_NQR_line_MHz": 2.25}, "O3": {"Vzz_1e21_V_per_m2": -19.2, "asymmetry": 0.57, "isotope": "17O", "quadrupole_coupling_size_MHz": 11.9, "highest_NQR_line_MHz": 3.38}, "O4": {"Vzz_1e21_V_per_m2": -19.5, "asymmetry": 0.57, "isotope": "17O", "quadrupole_coupling_size_MHz": 12.1, "highest_NQR_line_MHz": 3.43}, "O5": {"Vzz_1e21_V_per_m2": -19.0, "asymmetry": 0.61, "isotope": "17O", "quadrupole_coupling_size_MHz": 11.7, "highest_NQR_line_MHz": 3.31}}}, "ground_state": {"method": "r²SCAN", "program": "dft", "energy_above_hull_meV_per_atom": 103, "magnetic_order": "none"}, "notes_on_the_results": {"notes": ["By Löwdin's projections, N1's p orbital along the axis of Vzz holds 1.38 electrons, and the two across it 0.92 each on average; N2's p orbital along the axis of Vzz holds 1.37 electrons, and the two across it 0.93 each on average. These counts move charge from anions to cations, so they compare only between sites with like neighbours, and to about 0.03 electron. In our tests such counts followed large changes of a gradient, but not always those of about 10%.", "Where the asymmetry is near 1, Vzz's sign and axis say little."]}, "run_times": {"this_property": ["r²SCAN single point with electric field gradients (60 atoms, 81 k-points): 25 s on 16 vCPUs (AMD EPYC).", "r²SCAN single point (60 atoms, 81 k-points): 55 s on 16 vCPUs (Intel Xeon).", "Together these used 21 vCPU-minutes."]}}